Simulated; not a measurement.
{"formula": "SrMoO4", "space_group": "I4_1/a", "property": "relaxed structure and ground state", "method": {"name": "r²SCAN", "program": "dft", "in_general": "The crystal is relaxed with density functional theory in a plane-wave PAW code, using r²SCAN, a meta-GGA functional, with spin. DFT starts from a learned potential's guess (PET-MAD or PET-OMat) where that lies near the starting structure, and from the starting structure too where the guess goes far. A few collinear magnetic orders are tried wherever a moment survives, and the relaxation keeps the starting symmetry unless such an order lowers it. All this is at 0 K, for perfectly ordered crystals, without zero-point energy, spin–orbit coupling, a Hubbard U or long-range dispersion forces."}, "values": {"volume_Å3_per_atom": 14.62, "density_g_per_cm3": 4.69, "formation_energy_eV_per_atom": -2.772, "cohesive_energy_eV_per_atom": 5.9, "band_gap_eV": 4.16, "least_direct_gap_eV": 4.16, "magnetic_order": "none"}, "structure": {"origin_choice": 2, "cell": {"a": 5.411, "c": 11.987}, "sites": [["Sr", "4a", 0, 0.25, 0.125], ["Mo", "4b", 0, 0.25, 0.625], ["O", "16f", 0.138, 0.0137, 0.7065]], "relaxed_in": "r²SCAN", "starting_structure": "a measured one from the Crystallography Open Database", "before_relaxation": {"space_group": "I4_1/a", "origin_choice": 2, "cell": {"a": 5.395, "c": 12.026}, "sites": [["Sr", "4a", 0, 0.25, 0.125], ["Mo", "4b", 0, 0.25, 0.625], ["O", "16f", 0.1354, 0.0127, 0.7067]]}}, "measured": ["Measured at an unlisted temperature: a = 5.395 Å and c = 12.026 Å (Bernuy-Lopez et al., Chemistry of Materials, 2007; COD 4001303). The relaxed volume is 0.3% larger. In the measured cell, the relaxed fractional coordinates put every atom within 0.02 Å of its measured place."], "notes_on_the_results": {"notes": ["Relaxed SrMoO₄: space group I4_1/a, 12 atoms in the primitive cell, 14.62 Å³ per atom, 4.69 g/cm³", "Neighbours: Sr has 8 O (4 at 2.58 and 4 at 2.61 Å) [SrO₈ triangular dodecahedron]. Mo has 4 O at 1.77 Å [MoO₄ tetrahedron]. O has 1 Mo at 1.77 Å and 2 Sr at 2.58 and 2.61 Å. The shortest Sr–Mo distance is 3.83 Å.", "Formation energy: −2.772 eV per atom, from fcc Sr (space group Fm-3m, ferromagnetic in r²SCAN, unlike the real metal; the moments lower it by about 8 meV per atom), bcc Mo (space group Im-3m) and O₂ molecules.", "Magnetism: no moments survive from a start with parallel spins.", "Band gap (r²SCAN): 4.16 eV, direct, at Γ."]}, "run_times": {"this_calculation": ["r²SCAN single point, 2 runs (12 atoms): 6 s (200 k-points) and 14 s (75 k-points, spin-polarised) on 4 vCPUs (Intel Xeon).", "r²SCAN relaxation (12 atoms, 75 k-points, 5 steps): 14 s on 4 vCPUs (Intel Xeon).", "r²SCAN single point with band energies, 2 runs (12 atoms, 75 k-points): 4 s (bands at 3 k-points) and 7 s (bands at 49 k-points) on 4 vCPUs (Intel Xeon).", "Together these used 3.0 vCPU-minutes."]}}